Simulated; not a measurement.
{"formula": "La10Ge3Sb3", "space_group": "P-62m", "property": "a calculation that gave no result", "of": {"calculation": "magnetocrystalline anisotropy", "settings": {"functional": "r2SCAN", "self-consistent": false}}, "method": {"name": "magnetocrystalline anisotropy, for the crystal as relaxed in r²SCAN", "program": "dft"}, "notes": ["The remaining notes are on the crystal's structure and ground state.", "r²SCAN can give a metal moments that are too large, or that the real one lacks, and can choose the wrong order."], "structure": {"cell": {"a": 9.408, "c": 6.688}, "sites": [["La", "3f", 0.2632, 0, 0], ["La", "3g", 0.7367, 0, 0.5], ["La", "4h", "1/3", "2/3", 0.2404], ["Ge", "3f", 0.6227, 0, 0], ["Sb", "3g", 0.3835, 0, 0.5]], "relaxed_in": "r²SCAN", "starting_structure": "a calculated one from the Alexandria database"}, "ground_state": {"method": "r²SCAN", "program": "dft", "energy_above_hull_meV_per_atom": 56, "magnetic_order": "ferromagnetic"}, "notes_on_the_results": {"notes": ["The anisotropy is not settled, since the spins' response to spin–orbit coupling could not be solved."]}, "run_times": {"this_calculation": ["r²SCAN single point with force-theorem magnetic anisotropy, stopped by an error (16 atoms, 96 k-points, spin-polarised): 2.2 min on 16 vCPUs (AMD EPYC)."]}}